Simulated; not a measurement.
{"formula": "La12Co5Sn", "space_group": "Immm", "property": "magnetic ground state among collinear orders", "method": {"name": "r²SCAN", "program": "dft", "known_error": "On metals of V to Ni other than oxides and halides in our tests, it told rightly whether a magnet has a net moment or is an antiferromagnet in 82 of 96, made strong magnets' net moments 14% too large on average, and gave moments to 13 of 22 that have no magnetic order. Its competing phases and elements may have used any of our builds. Put on one zero, their energies agreed within 0.13 meV per atom in nine of ten, but about one magnetic run in fifty ended in another state."}, "notes": ["The moments are spins alone, and a site's is that within a sphere whose radius is about 0.4 of its atom's shortest bond.", "A label such as La1 counts that element's sites, in the structure's order.", "The values with spin–orbit coupling rest on a further run, with no atom moved and the spins started along c. All the others leave it out.", "r²SCAN puts the magnetic metals Cr, Fe and Co too low in energy beside many of their compounds, so one that has been made can seem unstable, most of all where that element is among its competing phases.", "Plain r²SCAN's moments in the antiferromagnetic metals that we tested were about right where the measured ones are large, but 1 to 2 μB too high where those are about 2 μB or less. Plain r²SCAN also gives moments, small or large, to many metals that have no magnetic order."], "caution": "Some of these results are doubtful; see the notes after them.", "values": {"magnetic_order": "antiferromagnetic", "kind_of_order_is_decided_in_this_method": true, "net_moment_μB_per_formula_unit": 0.0, "site_moments_μB": {"La1": [0.08, -0.08], "Co1": [1.55, -1.55], "Co2": [0.61, -0.61], "Co3": [0.03, -0.03]}, "with_spin_orbit": {"sizes_of_spin_moments_μB": {"Co": {"from": 0.04, "to": 1.56}}}, "without_it_on_the_same_k_points": {"sizes_of_spin_moments_μB": {"Co": {"from": 0.04, "to": 1.56}}}, "list_of_orders": [{"order": "the ground state's order (spins opposed in none of the Co2–Co2 pairs at 3.67 Å and all at 7.25 Å)", "energy_meV_per_magnetic_atom": -2.8}, {"order": "spins opposed in none of the Co2–Co2 pairs at 3.67 Å and half at 7.25 Å", "energy_meV_per_magnetic_atom": -0.8}, {"order": "parallel spins on Co1 and Co2 with Co3 opposed", "energy_meV_per_magnetic_atom": 0}, {"order": "spins opposed in half of the Co2–Co2 pairs at 3.67 Å and 3/4 at 7.25 Å", "energy_meV_per_magnetic_atom": 8.2}]}, "structure": {"cell": {"a": 9.631, "b": 10.085, "c": 10.452}, "sites": [["La", "8l", 0, 0.1907, 0.2103], ["La", "8m", 0.3177, 0, 0.3306], ["La", "8n", 0.3046, 0.1723, 0], ["Co", "2a", 0, 0, 0], ["Co", "4g", 0, 0.3099, 0], ["Co", "4j", 0.5, 0, 0.1452], ["Sn", "2c", 0.5, 0.5, 0]], "relaxed_in": "r²SCAN", "starting_structure": "a calculated one from the Alexandria database"}, "ground_state": {"method": "r²SCAN", "program": "dft", "energy_above_hull_meV_per_atom": 42}, "notes_on_the_results": {"notes": ["By their coarse meshes of k-points, the list's energies can be several meV off.", "The crystal's relaxation moved far from the starting structure.", "Spins are parallel out to 6.96 Å, and opposed in all of the Co2–Co2 pairs at 7.21 Å and in all of the Co1–Co2 pairs at 7.36 Å. The spins form alternating (001) layers, 5.2 Å apart.", "This is the lowest state found from 25 collinear starts. The list's distances and energies, per magnetic atom, are from rougher runs with fewer k-points, on the structure relaxed from parallel spins. With the two compared states relaxed and with the full k-points, this state lies 6.4 meV per magnetic atom below the state whose large Co spins are parallel. The list leaves out further states, from +22 up. The atoms that count as magnetic here are 3/5 of the Co."]}}